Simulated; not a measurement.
{"formula": "AlTaVO6", "space_group": "P4_2nm", "property": "electronic permittivity and Born charges", "method": {"name": "HSE06 perturbation theory, with the ions held, on the structure from r²SCAN+U (U = 1 eV on V), in its magnetic order", "program": "dft", "known_error": "In our tests of HSE06 on 15 magnetic insulators, beside four in which it gave no value or didn't finish, the electronic permittivity was typically 6% from the measured one, and no crystal's mean error was much over 10%, except in two compounds of Eu, whose values were 20 and 51% too high."}, "notes": ["The indices and the reflectance, at normal incidence, hold well below the gap and above the vibrations, and the polarisability is by Clausius and Mossotti's relation. A single permittivity is a mean over directions, and the single index and the reflectance follow from the mean electronic permittivity. The principal indices are listed lowest first, and the birefringence is their spread.", "Tensors have x along a and y in the plane of a and b, and a Born tensor is that of the atom at its site's listed position, with a row for each direction of the field. An element's sites are numbered in the structure's order.", "The values leave out spin–orbit coupling.", "The remaining notes are on the crystal's structure and ground state.", "r²SCAN+U can choose the wrong magnetic order, or give one to a crystal that really has none.", "A U can give moments to a compound with one d electron that really has none, as it does the metal SrVO₃, and VO₂, whose ions really pair."], "caution": "Some of these results are doubtful; see the notes after them.", "structure": {"cell": {"a": 4.528, "c": 8.878}, "sites": [["Al", "2a", 0, 0, 0], ["Ta", "2a", 0, 0, 0.3383], ["V", "2a", 0, 0, 0.67], ["O", "4c", 0.1907, 0.1907, 0.8363], ["O", "4c", 0.2019, 0.2019, 0.1619], ["O", "4c", 0.2039, 0.2039, 0.4996]], "relaxed_in": "r²SCAN+U (U = 1 eV on V)", "starting_structure": "a calculated one from the Alexandria database"}, "values": {"electronic_permittivity": 5.12, "refractive_index": 2.26, "principal_refractive_indices": [2.238, 2.238, 2.314], "birefringence": 0.076, "reflectance_below_the_gap": 0.15, "electronic_polarisability_Å3_per_formula_unit": 12.6, "electronic_permittivity_tensor": [[5.01, 0, 0], [0, 5.01, 0], [0, 0, 5.36]], "born_charges_e": [{"site": "Al", "mean": 3.62, "tensor": [[3.61, -0.3, 0], [-0.3, 3.61, 0], [0, 0, 3.65]]}, {"site": "Ta", "mean": 7.23, "tensor": [[7.0, -0.6, 0], [-0.6, 7.0, 0], [0, 0, 7.68]]}, {"site": "V", "mean": 5.74, "tensor": [[5.65, -1.37, 0], [-1.37, 5.65, 0], [0, 0, 5.91]]}, {"site": "O1", "mean": -2.75, "tensor": [[-2.9, -1.49, -0.6], [-1.49, -2.9, -0.6], [-0.72, -0.72, -2.44]]}, {"site": "O2", "mean": -2.95, "tensor": [[-3.12, -1.81, 0.6], [-1.81, -3.12, 0.6], [0.47, 0.47, -2.62]]}, {"site": "O3", "mean": -2.6, "tensor": [[-2.12, -0.73, -0.16], [-0.73, -2.12, -0.16], [-0.1, -0.1, -3.56]]}]}, "ground_state": {"method": "r²SCAN+U", "program": "dft", "energy_above_hull_meV_per_atom": 24, "magnetic_order": "antiferromagnetic"}, "notes_on_the_results": {"notes": ["The structure's stability wasn't tested in HSE06. In r²SCAN+U a vibration at Γ is imaginary, at 59i cm⁻¹."]}, "run_times": {"this_property": ["HSE06 single point (18 atoms, 32 k-points, spin-polarised): 92 s on 16 vCPUs (Intel Xeon).", "HSE06 DFPT permittivity and Born charges with their ground state (18 atoms, 32 k-points, further k-points of its own for the field's response, spin-polarised): 3.6 min on 32 vCPUs (Intel Xeon).", "Together these used 2.3 vCPU-hours."]}}